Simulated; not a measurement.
{"formula": "Rb2K3NpO6", "space_group": "C2/m", "property": "orbital make-up of the electronic states", "method": {"name": "r²SCAN, with Löwdin's projections of the states", "program": "our DFT code", "known_error": "In our tests on 61 crystals, our DFT code and VASP agreed within 0.05 eV on a centre and 1 point on a share nine times in ten, but another choice of orbitals often changes a share by 10 to 60% of itself, and typically moves a centre by 0.1 eV, or by 0.3 for an early metal's d and 0.7 for a metal's p."}, "notes": ["Our DFT code projects the states on free atoms' orbitals, made orthogonal by Löwdin's method, and our own script averages over energy, so counts and shares are approximate.", "A shell's centre is the mean energy of the middle 80% of its filled states, over all its element's atoms, and its marks are the means around their 10% and 90% points. Its count includes its share of the bonds, so a formally empty shell has one too.", "What a shell has below the lowest energy that is counted, as in the 2s bands of N, O and F, is left out, so its count can be short.", "Energies are from the valence-band top, and states are counted down to −12 eV, or −17 for Rb 4p and K 3p. A shell may have gaps between its marks, so its centre is a mean and needn't be a level. Weight in a distant band can pull a mark far out, and the centre too.", "In reality the 5f states of Np are much changed by spin–orbit coupling and by correlation, which are left out, so their figures are only a rough guide.", "The shares of the highest filled and the lowest empty state are means over any states that are degenerate with them. Those within 0.3 eV can differ, since a flatter band nearby can outweigh that state.", "The rest of the states lies in shells that aren't named, such as most elements' outer s, or in no orbital, as between the atoms. Most metals' empty p shells aren't projected on, so their neighbours' counts and shares take in part of that weight.", "The d shell of Np is wide enough to take in part of the neighbours' states, so its weight in the filled states can be too high.", "These states are calculated without spin–orbit coupling, which would split Rb 4p.", "The remaining notes are on the crystal's structure and ground state.", "Where empty 5f levels set the gap, that in r²SCAN can be far narrower than a hybrid functional's, and we haven't tested it against measurement.", "With spin–orbit coupling a gap in r²SCAN is usually too narrow, so it needn't be nearer the real one than the gap without."], "values": {"filled_shells": {"Rb 4p": {"electrons_per_atom": 5.9, "centre_eV": -9.49, "lower_mark_eV": -9.7, "upper_mark_eV": -9.2}, "K 3p": {"electrons_per_atom": 6.0, "centre_eV": -12.54, "lower_mark_eV": -12.8, "upper_mark_eV": -12.3}, "Np 6d": {"electrons_per_atom": 1.8, "centre_eV": -2.53, "lower_mark_eV": -2.8, "upper_mark_eV": -2.3}, "Np 5f": {"electrons_per_atom": 3.5, "centre_eV": -1.58, "lower_mark_eV": -2.0, "upper_mark_eV": -0.5}, "O 2p": {"electrons_per_atom": 4.8, "centre_eV": -1.39, "lower_mark_eV": -2.6, "upper_mark_eV": -0.2}}, "shares_within_0.3_eV_of_the_valence_band_top_percent": {"O 2p": 85, "Np 5f": 6, "the rest": 9}, "shares_within_0.3_eV_of_the_conduction_band_bottom_percent": {"Np 5f": 100}, "shares_of_the_highest_filled_state_percent": {"O 2p": 82, "Np 5f": 8, "the rest": 10}, "shares_of_the_lowest_empty_state_percent": {"Np 5f": 100}}, "structure": {"cell": {"a": 6.753, "b": 11.579, "c": 6.363, "beta": 111.69}, "sites": [["Rb", "4g", 0, 0.1667, 0], ["K", "2c", 0, 0, 0.5], ["K", "4h", 0, 0.3373, 0.5], ["Np", "2b", 0, 0.5, 0], ["O", "4i", 0.3214, 0, 0.1934], ["O", "8j", 0.1907, 0.3762, 0.2054]], "relaxed_in": "r²SCAN", "starting_structure": "a calculated one from the Alexandria database"}, "ground_state": {"method": "r²SCAN", "program": "our DFT code", "energy_above_hull_meV_per_atom": 11, "magnetic_order": "none"}, "notes_on_the_results": {"notes": ["The highest energy at which Rb 4p holds most of the states is −9.18 eV, and the next band begins 6.35 eV above that. The highest energy at which K 3p holds most of the states is −12.13 eV, and the next band begins 2.40 eV above that."]}, "run_times": {"this_property": ["Our DFT code, r²SCAN single point with density of states (12 atoms, 5×5×5 k-mesh, 10×10×10 k-mesh for the density of states): 42 s on 16 vCPUs (Intel Xeon)."]}}